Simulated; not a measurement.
{"formula": "CdIn2SnAs4", "space_group": "I-42m", "property": "shifts of the vibrations at Γ with pressure", "method": {"name": "harmonic modes at Γ, from force constants by displacements in r²SCAN+rVV10, in cells with 2% less and more volume, with the shape and atoms relaxed", "program": "The DFT code, with our own scripts for the modes and their slopes", "known_error": "In our only test on a metal, Sb, the slope was nearly twice the measured one, while in 14 insulators without moments, half of 62 measured slopes, all under 10 cm⁻¹ per GPa, were met within 0.4."}, "notes": ["A Grüneisen parameter is −d ln ν/d ln V, and a slope is that times the frequency over the bulk modulus, both at zero pressure and 0 K.", "Under 50 cm⁻¹ neither a Grüneisen parameter nor a slope counts as a value, since a small error in the forces can change them much.", "In our tests, two codes' Grüneisen parameters differed by up to 0.15 for lines above 170 cm⁻¹, and mostly by up to 0.4 for those from 90 to 150, and none under 90 was compared. For a line near 90 cm⁻¹ that pressure softens fast, they were −5.9 and −4.4.", "In our tests on 20 non-magnetic metals in r²SCAN, 1.5 times the k-points along each axis changed the highest line's Grüneisen parameter by 3% or less in 18, and by 10 and 14% in the other two.", "The k-points can move a metal's low modes far: in our tests a denser mesh raised one by half in one metal, and made a large imaginary one real in another.", "The values leave out spin–orbit coupling."], "caution": "Some of these results are doubtful; see the notes after them.", "structure": {"cell": {"a": 6.101, "c": 12.059}, "sites": [["Cd", "2a", 0, 0, 0], ["In", "4d", 0, 0.5, 0.25], ["Sn", "2b", 0, 0, 0.5], ["As", "8i", 0.248, 0.248, 0.3757]], "relaxed_in": "r²SCAN+rVV10", "starting_structure": "a calculated one, made by putting other elements into a structure from the Materials Project or the Crystallography Open Database and relaxing it with the learned potential PET-OMat"}, "values": {"highest_mode_slope_cm-1_per_GPa": 5.7, "highest_mode_gruneisen_parameter": 1.45, "least_gruneisen_parameter_of_modes_from_50_cm-1": -0.6, "modes": [{"frequency_cm-1": 47, "symmetry": "E", "allowed_in": "Raman and infrared", "gruneisen_parameter": null, "slope_cm-1_per_GPa": null, "kinetic_energy_and_motion": "In 33%, Cd 32%, As 30%"}, {"frequency_cm-1": 63, "symmetry": "B1", "allowed_in": "Raman", "gruneisen_parameter": -0.6, "slope_cm-1_per_GPa": -0.7, "kinetic_energy_and_motion": "In 76%, As 24%"}, {"frequency_cm-1": 63, "symmetry": "B2", "allowed_in": "Raman and infrared", "gruneisen_parameter": -0.4, "slope_cm-1_per_GPa": -0.4, "kinetic_energy_and_motion": "Cd 50%, Sn 27%, As 22%"}, {"frequency_cm-1": 76, "symmetry": "E", "allowed_in": "Raman and infrared", "gruneisen_parameter": -0.4, "slope_cm-1_per_GPa": -0.5, "kinetic_energy_and_motion": "In 36%, As 30%, Sn 26%"}, {"frequency_cm-1": 142, "symmetry": "E", "allowed_in": "Raman and infrared", "gruneisen_parameter": 1.4, "slope_cm-1_per_GPa": 3.3, "kinetic_energy_and_motion": "In 47%, Cd 32%, Sn 17%"}, {"frequency_cm-1": 166, "symmetry": "B2", "allowed_in": "Raman and infrared", "gruneisen_parameter": 1.1, "slope_cm-1_per_GPa": 3.1, "kinetic_energy_and_motion": "In 44%, Sn 30%, Cd 21%"}, {"frequency_cm-1": 181, "symmetry": "A1", "allowed_in": "Raman", "gruneisen_parameter": 1.34, "slope_cm-1_per_GPa": 4.1, "kinetic_energy_and_motion": "As 100%"}, {"frequency_cm-1": 183, "symmetry": "A2", "allowed_in": "neither Raman nor infrared", "gruneisen_parameter": 1.39, "slope_cm-1_per_GPa": 4.3, "kinetic_energy_and_motion": "As 100%; stretches In–As"}, {"frequency_cm-1": 197, "symmetry": "A1", "allowed_in": "Raman", "gruneisen_parameter": 1.3, "slope_cm-1_per_GPa": 4.4, "kinetic_energy_and_motion": "As 100%"}, {"frequency_cm-1": 204, "symmetry": "E", "allowed_in": "Raman and infrared", "gruneisen_parameter": 1.63, "slope_cm-1_per_GPa": 5.7, "kinetic_energy_and_motion": "As 67%, In 17%"}, {"frequency_cm-1": 204, "symmetry": "B2", "allowed_in": "Raman and infrared", "gruneisen_parameter": 1.44, "slope_cm-1_per_GPa": 5.0, "kinetic_energy_and_motion": "As 64%, In 23%; stretches In–As"}, {"frequency_cm-1": 214, "symmetry": "E", "allowed_in": "Raman and infrared", "gruneisen_parameter": 1.51, "slope_cm-1_per_GPa": 5.5, "kinetic_energy_and_motion": "As 65%, In 34%; stretches In–As"}, {"frequency_cm-1": 225, "symmetry": "E", "allowed_in": "Raman and infrared", "gruneisen_parameter": 1.49, "slope_cm-1_per_GPa": 5.7, "kinetic_energy_and_motion": "As 64%, Sn 32%; stretches Sn–As"}, {"frequency_cm-1": 227, "symmetry": "B1", "allowed_in": "Raman", "gruneisen_parameter": 1.51, "slope_cm-1_per_GPa": 5.8, "kinetic_energy_and_motion": "As 76%, In 24%; stretches In–As"}, {"frequency_cm-1": 229, "symmetry": "B2", "allowed_in": "Raman and infrared", "gruneisen_parameter": 1.45, "slope_cm-1_per_GPa": 5.7, "kinetic_energy_and_motion": "As 70%, Sn 27%; stretches Sn–As"}], "bulk_modulus_GPa": 59, "percent_change_of_axes_for_1_percent_of_volume": {"a": 0.33, "c": 0.33}}, "ground_state": {"method": "r²SCAN+rVV10", "program": "dft", "energy_above_hull_meV_per_atom": 1, "magnetic_order": "none"}, "notes_on_the_results": {"notes": ["If it's really a metal, free electrons largely hide the infrared lines.", "A separate calculation of its harmonic spectrum, by frozen waves, found no imaginary mode at its own wavevectors.", "The remaining notes are on the crystal's structure and ground state.", "The ground state's bands, in r²SCAN+rVV10, touch or overlap only slightly, and that functional can close a real gap."]}, "run_times": {"this_property": ["r²SCAN+rVV10 relaxation in a fixed cell, 5 runs (8 atoms, 392 k-points): from 11 s (1 step) to 18 s (3 steps) on 16 vCPUs (AMD EPYC), summing to 65 s.", "r²SCAN+rVV10 finite-difference Γ-point phonons with their ground state, 3 runs (8 atoms, 392 k-points): 4.8 to 5.2 min each on 16 vCPUs (AMD EPYC), summing to 15 min.", "Together these used 4.4 vCPU-hours."]}}